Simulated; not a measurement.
{"formula": "KAuF4", "space_group": "I4/mcm", "property": "Raman spectrum", "method": {"name": "harmonic modes at Γ, from force constants, Born charges and Raman tensors by perturbation theory in r²SCAN, with Placzek's formula for a powder's areas at 532 nm and 300 K, off resonance", "program": "The DFT code, with our own scripts for the modes, their symmetries and their areas", "known_error": "In our tests on 40 insulators, half of 110 measured Raman lines were met within 1.4%, and nine in ten within 7%; the line of largest area was the one that is measured strongest in 8 of 10 crystals (whose spectra we took from memory), and no efficiency was set against a measured one."}, "notes": ["Strongest means of largest area. Widths aren't calculated, and a narrow line may stand taller.", "Only a few kinds of bond are examined in naming a mode's motion, so it may also stretch others.", "The values leave out spin–orbit coupling.", "The remaining notes are on the crystal's structure and ground state.", "In our tests on compounds of Rh, Ir, Pd, Pt or Au with oxygen or a halogen, the gap in r²SCAN was typically 30 to 50% narrower than HSE06's, which may itself be too wide.", "With spin–orbit coupling a gap in r²SCAN is usually too narrow, so it needn't be nearer the real one than the gap without."], "caution": "Some of these results are doubtful; see the notes after them.", "structure": {"cell": {"a": 5.983, "c": 11.408}, "sites": [["K", "4a", 0, 0, 0.25], ["Au", "4d", 0, 0.5, 0], ["F", "16l", 0.1631, 0.6631, 0.1187]], "relaxed_in": "r²SCAN", "starting_structure": "a measured one from the Crystallography Open Database"}, "values": {"lines_allowed_by_symmetry": 9, "strongest_line_cm-1": 577, "strongest_line_percent_of_area": 36, "strongest_line_efficiency_1e-9_per_cm_per_sr": 110, "total_efficiency_1e-9_per_cm_per_sr": 310, "lines": [{"frequency_cm-1": 56, "symmetry": "Eg", "area_percent_of_strongest": 3, "kinetic_energy_and_motion": "F 97%; turns AuF₄ groups"}, {"frequency_cm-1": 126, "symmetry": "B1g", "area_percent_of_strongest": 40, "kinetic_energy_and_motion": "F 100%; turns AuF₄ groups"}, {"frequency_cm-1": 134, "symmetry": "Eg", "area_percent_of_strongest": 28, "kinetic_energy_and_motion": "F 78%, K 22%; turns AuF₄ groups"}, {"frequency_cm-1": 155, "symmetry": "Eg", "area_percent_of_strongest": 12, "kinetic_energy_and_motion": "K 75%, F 25%"}, {"frequency_cm-1": 205, "symmetry": "B2g", "area_percent_of_strongest": 18, "kinetic_energy_and_motion": "F 100%; bends AuF₄ groups"}, {"frequency_cm-1": 213, "symmetry": "A1g", "area_percent_of_strongest": 31, "kinetic_energy_and_motion": "F 100%; bends AuF₄ groups"}, {"frequency_cm-1": 551, "symmetry": "Eg", "area_percent_of_strongest": 31, "kinetic_energy_and_motion": "F 100%; stretches Au–F antisymmetrically"}, {"frequency_cm-1": 577, "symmetry": "A1g", "area_percent_of_strongest": 100, "kinetic_energy_and_motion": "F 100%; stretches Au–F symmetrically"}, {"frequency_cm-1": 581, "symmetry": "B2g", "area_percent_of_strongest": 15, "kinetic_energy_and_motion": "F 100%; stretches Au–F symmetrically"}], "optical_modes_by_where_symmetry_allows_them": {"Raman": "2A1g + B1g + 2B2g + 4Eg", "infrared": "3A2u + 5Eu", "neither Raman nor infrared": "A1u + 2A2g + 3B1u + B2u"}, "mean_electronic_permittivity": 2.28}, "ground_state": {"method": "r²SCAN", "program": "dft", "energy_above_hull_meV_per_atom": 0, "magnetic_order": "none"}, "notes_on_the_results": {"notes": ["In the vibration at 577 cm⁻¹, with the largest move of an atom taken as 0.1 Å, the first-order changes of length include +0.10 Å for Au–F (1.93 Å long) and −0.06 Å for K–F (2.69 Å long).", "With a least direct gap of only 2.94 eV in r²SCAN, the Raman strengths are rough, and in our test a gap of 1.2 eV gave ZnO the wrong strongest line. They grow fast as a gap narrows, so any error in the gap shows in them, and a laser of 2.33 eV that is near the real gap, or above it, gives other strengths, by resonance.", "A separate calculation of its harmonic spectrum, by frozen waves, found no imaginary mode at its own wavevectors."]}, "run_times": {"this_property": ["r²SCAN DFPT Γ-point phonons, permittivity and Born charges with their ground state (12 atoms, 75 k-points, further k-points of its own for the field's response): 23 s on 16 vCPUs (AMD EPYC).", "r²SCAN DFPT Raman tensors and χ⁽²⁾ with their ground state (12 atoms, 4×4×4 k-mesh, further k-points of its own for the field's response): 35 s on 16 vCPUs (Intel Xeon).", "Together these used 15 vCPU-minutes."]}}